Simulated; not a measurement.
{"formula": "LaAu2In2", "space_group": "P4/nmm", "property": "electric field gradients and quadrupole couplings", "method": {"name": "r²SCAN", "program": "dft", "known_error": "These runs use's own PAW data, which differ from the ground state's."}, "notes": ["The gradients are for atoms at rest. Vzz is the tensor's principal value of largest size. A coupling is the size of eQVzz/h, for the isotope's tabulated quadrupole moment Q (Stone, IAEA, INDC(NDS)-0833, 2021). A site's number counts its element's sites in the structure's order.", "Spin–orbit coupling is left out, which can move the gradients at and beside Au and In. In our tests it moved some heavy elements' by next to nothing, and Bi's in Bi₂Se₃ by over half.", "At La, In1 and In2, a coarser mesh of k-points may change the gradient by up to a quarter, or by 0.04 × 10²¹ V/m² where it is small."], "caution": "Some of these results are doubtful; see the notes after them.", "structure": {"origin_choice": 2, "cell": {"a": 4.651, "c": 11.202}, "sites": [["La", "2c", 0.25, 0.25, 0.2418], ["Au", "2a", 0.75, 0.25, 0], ["Au", "2c", 0.25, 0.25, 0.6353], ["In", "2b", 0.75, 0.25, 0.5], ["In", "2c", 0.25, 0.25, 0.8717]], "relaxed_in": "r²SCAN", "starting_structure": "a guess, made by putting other elements into a known structure and scaling its cell"}, "values": {"sites": {"La": {"Vzz_1e21_V_per_m2": 4.57, "asymmetry": 0.0, "isotope": "139La", "quadrupole_coupling_size_MHz": 22.7, "highest_NQR_line_MHz": 4.87}, "Au1": {"Vzz_1e21_V_per_m2": -9.25, "asymmetry": 0.0, "Vzz_axis": "along c", "isotope": "197Au", "quadrupole_coupling_size_MHz": 122, "highest_NQR_line_MHz": 61.2}, "Au2": {"Vzz_1e21_V_per_m2": 1.51, "asymmetry": 0.0, "Vzz_axis": "along c (towards a neighbouring In)", "isotope": "197Au", "quadrupole_coupling_size_MHz": 19.9, "highest_NQR_line_MHz": 9.97}, "In1": {"Vzz_1e21_V_per_m2": -4.71, "asymmetry": 0.0, "isotope": "115In", "quadrupole_coupling_size_MHz": 87.9, "highest_NQR_line_MHz": 14.7}, "In2": {"Vzz_1e21_V_per_m2": 0.28, "asymmetry": 0.0, "isotope": "115In", "quadrupole_coupling_size_MHz": 5.14, "highest_NQR_line_MHz": 0.857}}}, "ground_state": {"method": "r²SCAN", "program": "dft", "energy_above_hull_meV_per_atom": 20, "magnetic_order": "none"}, "notes_on_the_results": {"notes": ["At Au2, a coarser mesh of k-points changes the gradient by 11%.", "By Löwdin's projections in the DFT code, Au1's d orbitals hold 9.65 electrons, and dxy + dx²−y² − (dxz + dyz)/2 − dz² is +0.02, with z along the axis of Vzz; Au2's d orbitals hold 9.60 electrons, and dxy + dx²−y² − (dxz + dyz)/2 − dz² is −0.01, with z along the axis of Vzz. These counts move charge from anions to cations, so they compare only between sites with like neighbours, and to about 0.03 electron. A positive imbalance makes Vzz more positive, but uneven p orbitals, which aren't counted, often outweigh it.", "The gradient at Au1 and Au2 is less sure than the known error says. Those of linear gold(I) were 11 to 38% too small, and those of square-planar gold(III) up to 1.9 mm/s off, most of all where the measured one is near zero.", "The remaining notes are on the crystal's structure and ground state.", "The crystal lies 20 meV per atom above another structure of this formula, one from Alexandria in space group I4/mmm."]}, "run_times": {"this_property": ["r²SCAN single point with electric field gradients (10 atoms, 1,620 k-points): 1.7 min on 4 vCPUs (Intel Xeon).", "r²SCAN single point with electric field gradients on a coarser k-mesh as a check (10 atoms, 768 k-points): 40 s on 4 vCPUs (Intel Xeon).", "r²SCAN single point (10 atoms, 384 k-points): 30 s on 4 vCPUs (AMD EPYC).", "Together these used 11 vCPU-minutes."]}}